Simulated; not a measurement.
{"formula": "Sr(OH)Cl", "space_group": "P6_3mc", "property": "refractive index and optical absorption", "method": {"name": "r²SCAN by independent particles, moved to HSE06's gap, without excitons, local fields, phonons or spin–orbit coupling", "program": "dft", "known_error": "In our tests on 54 crystals with direct gaps over 1.2 eV, it missed the refractive index measured below the gap by 3% on average, while Abbe numbers were about a quarter too high, and absorption near the edge was often only half the measured."}, "notes": ["The onsets share the error of HSE06's gap. In our tests on 19 crystals other than halides to which it gave over 6 eV, HSE06 missed the measured gap, mostly an edge of absorption, by 0.65 eV on average, and was usually too narrow.", "The remaining notes are on the crystal's structure and ground state.", "The gap in r²SCAN is typically 20 to 30% too narrow, by our tests."], "structure": {"cell": {"a": 4.152, "c": 9.944}, "sites": [["Sr", "2b", "1/3", "2/3", 0], ["O", "2a", 0, 0, 0.066], ["H", "2a", 0, 0, 0.1631], ["Cl", "2b", "1/3", "2/3", 0.3124]], "relaxed_in": "r²SCAN", "starting_structure": "a calculated one from the Materials Project"}, "values": {"refractive_index_at_long_wavelengths": 1.63, "electronic_permittivity": 2.66, "refractive_index_at_589_nm": 1.65, "refractive_index_at_589_nm_by_polarisation": {"across c": 1.65, "along c": 1.64}, "birefringence_at_long_wavelengths": 0.007, "birefringence_at_589_nm": 0.009, "abbe_number": 53, "onset_of_direct_absorption_at_1_per_μm_eV": 6.6, "onset_above_band_gap_eV": 0.02, "onset_of_direct_absorption_at_10_per_μm_eV": 7.53, "direct_absorption_at_589_nm_per_μm": 0, "efficiency_of_an_ideal_solar_cell_0.5_μm_thick_by_direct_absorption_percent": 0.0}, "ground_state": {"method": "r²SCAN", "program": "dft", "energy_above_hull_meV_per_atom": 0, "magnetic_order": "none"}, "notes_on_the_results": {"notes": ["Every transition is moved up by 0.86 eV, which makes the least direct gap 6.59 eV, as in HSE06. That is also its band gap.", "The transition across r²SCAN's least direct gap, at Γ, is allowed: its Kane energy 2|p|²/m is 5.45 eV, as a mean over polarisations (8.2 across c and 0.00 along c). That is summed over the 2 transitions within about 0.03 eV of the lowest.", "Some polarisation reaches 1 per μm at 6.59 eV, and at 7.37 eV all of them do, a spread of 0.77 eV. By axis, it is first reached at 6.59 eV across c and 7.37 eV along c.", "Up to 14 eV, the mean ε₂, smoothed, has peaks of 4.6 at 9.9 eV, 3.9 at 10.9 eV, 3.3 at 11.8 eV and 3.0 at 12.5 eV."]}, "run_times": {"this_property": ["HSE06 single point with band energies (8 atoms, 50 k-points, bands at 5 k-points): 23 s on 16 vCPUs (Intel Xeon).", "r²SCAN single point with independent-particle optics, 2 runs (8 atoms, 147 k-points): 8 s (1 k-point for the optics, 30 empty bands) and 2.7 min (42 empty bands) on 4 vCPUs (AMD EPYC).", "Together these used 17 vCPU-minutes."]}}